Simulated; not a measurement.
{"formula": "CaRh2Al9", "space_group": "P6/mmm", "property": "optical response and colour of a metal", "method": {"name": "r²SCAN", "program": "dft", "known_error": "In our tests on 21 metals, its reflectance near 633 nm missed the measured one by 4 percentage points in the median, but by 19 to 28 in copper, TiN and AuAl₂, and in an earlier test by 38 in VN."}, "notes": ["The spectrum is that of independent particles, without local fields or spin–orbit coupling. The free electrons' damping isn't calculated, but taken as 0.1 eV. The transitions between bands are smeared by 0.1 eV, and their lifetimes, which would smooth peaks and dips, are left out.", "A reflectance is a flat surface's at normal incidence, and the colour is that of its mirror reflection in daylight. They and ε are means over polarisations. The film is free-standing and has that mean ε, and the sunlight is AM1.5G. The sphere is far smaller than the wavelength, and a value for a range is a mean over photon energy.", "The lowest plasmon is taken as the first energy at which ε₁ rises through zero with an ε₂ under 2, or under 5 if that zero is sharp. The strongest peak of energy loss can lie far higher. Over 8 eV ε₁ often grazes zero, so the plasmon can be many eV wide, and another zero could have counted. Its energy hasn't been tested against measurement."], "structure": {"cell": {"a": 8.069, "c": 3.915}, "sites": [["Ca", "1a", 0, 0, 0], ["Rh", "2c", "1/3", "2/3", 0], ["Al", "3f", 0.5, 0, 0], ["Al", "6m", 0.2089, 0.4178, 0.5]], "relaxed_in": "r²SCAN", "starting_structure": "a calculated one from the Alexandria database"}, "values": {"unscreened_plasma_energy_of_free_electrons_eV": 3.65, "least_unscreened_plasma_energy_over_polarisations_eV": 3.36, "polarisation_of_plasmon_and_onset": "along c", "lowest_plasmon_eV": 15.8, "interband_onset_eV": null, "reflectance_percent": {"450 nm": 63, "550 nm": 60, "633 nm": 56, "650 nm": 55}, "permittivity_at_633_nm": {"ε1": 16, "ε2": 32}, "interband_ε2": {"0.5 eV": 12, "0.75 eV": 20, "1 eV": 18, "1.25 eV": 16, "1.5 eV": 25, "2 eV": 33, "3 eV": 20, "5 eV": 6.5}, "colour_CIELAB": {"L*": 82, "a*": -1, "b*": -3, "C*": 3}, "sunlight_absorbed_by_an_opaque_piece_percent": 44, "daylight_through_a_10_nm_film_percent": 12, "width_of_hyperbolic_range_eV": 0.0, "absorption_of_a_small_sphere_in_water_um2_per_um3": {"400 to 700 nm": 8.6, "700 to 1350 nm": 3.6}, "mean_interband_ε2_from_800_to_2500_nm": 18}, "ground_state": {"method": "r²SCAN", "program": "dft", "energy_above_hull_meV_per_atom": 58, "magnetic_order": "none"}, "notes_on_the_results": {"notes": ["The free electrons' plasma energy is 3.65 eV (3.4 across c and 4.2 along c). The plasmon is given for light polarised along c, where the crystal conducts best. That polarisation's ε₁ first rises through zero at 1.00 eV, but with an ε₂ of 15 that is too damped to count as a plasmon. The lowest zero that is sharp, or has little loss, is the plasmon at 15.80 eV.", "Up to 8 eV, the mean ε₂ of the transitions between bands has local peaks of 21 at 0.8 eV and 37 at 2.1 eV. For light polarised along c, the ε₂ of the transitions between bands is already over 1 at 0.3 eV, the lowest energy that is looked at, so no onset is given. A clear window, in which it stays under 1 just above the plasmon, is looked for only where the plasmon lies under 5 eV.", "At 633 nm, by axis, ε is 17 + 38i across c and 12 + 20i along c. Depending on the polarisation, it reflects 59% across c and 49% along c, a contrast of 11 points by the unrounded values.", "The absorption of a small sphere of it in water has no strong, clear peak between 0.5 and 5 eV, but rises to 82 μm² per μm³ by 5 eV. The sphere's plasmon needs ε₁ near −3.5 and a small ε₂.", "From 2.24 eV to 2.86 eV, ε₁ is negative for one polarisation and positive for another, and that is the widest of several such stretches. But to count as hyperbolic it has to be larger in size than ε₂ in both, and no such range is 0.05 eV wide. Within that stretch it comes nearest at 2.47 eV, where ε is −8.2 + 35i across c and 6.6 + 28i along c."]}, "run_times": {"this_property": ["r²SCAN single point with independent-particle optics (12 atoms, 396 k-points, 116 bands, k·p interpolation between the k-points): 42 s on 4 vCPUs (AMD EPYC)."]}}